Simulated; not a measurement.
{"formula": "LiTaOsSn", "space_group": "F-43m", "property": "spin–orbit splittings at the band edges", "method": {"name": "r²SCAN with spin–orbit coupling", "program": "dft", "known_error": "In our tests on 11 semiconductors with no atom heavier than tellurium, r²SCAN's split-off energies were typically 5% under the measured ones (in Carrier and Wei, arXiv:cond-mat/0403409), while its gaps are usually too narrow, and its spin splittings have had only one test against measurement (Sakano et al., arXiv:1205.3005)."}, "notes": ["The bands, and so the gap, were made self-consistent with spin–orbit coupling, with no atom moved.", "Coordinates of k are in the reciprocal axes of the conventional cell.", "The remaining notes are on the crystal's structure and ground state.", "In an intermetallic compound, boride, carbide or silicide of a transition metal, the gap in r²SCAN can be too wide as well as too narrow."], "values": {"r²SCAN_gap_without_the_coupling_eV": 0.83, "r²SCAN_gap_with_the_coupling_eV": 0.76, "valence_top_at": "L", "conduction_bottom_at": "near k = (1, 0.01, 0)", "valence_spin_splitting_meV": 0, "valence_spin_splitting_coefficient_α_eV_Å": 0.14, "conduction_spin_splitting_meV": 7, "conduction_spin_splitting_coefficient_α_eV_Å": 0.25}, "structure": {"cell": {"a": 6.32}, "sites": [["Li", "4a", 0, 0, 0], ["Ta", "4c", 0.25, 0.25, 0.25], ["Os", "4b", 0.5, 0.5, 0.5], ["Sn", "4d", 0.75, 0.75, 0.75]], "relaxed_in": "r²SCAN", "starting_structure": "a calculated one from the Open Quantum Materials Database"}, "ground_state": {"method": "r²SCAN", "program": "dft", "energy_above_hull_meV_per_atom": 20, "magnetic_order": "none"}, "notes_on_the_results": {"notes": ["Without the coupling, neither edge is a threefold level that lies clear of the other bands, so no split-off energy is given.", "Spins at the valence edge: the band's two branches lie within 1 meV of each other. Near L they part by 2αk, with a linear coefficient α of 0.14 eV Å along [1 1 1] and next to nothing across it. The two branches carry next to no spin.", "Spins at the conduction edge: the band's two branches lie 7.0 meV apart. The edge lies 0.014 Å⁻¹ from X, where time reversal makes them meet, and 1.8 meV lower than the band there. Near X they part by 2αk, with a linear coefficient α of 0.25 eV Å across [1 0 0] and next to nothing along it. The spins turn the opposite way to k as k goes round the point, in Dresselhaus's pattern. Their component along any one axis makes up at most 50% of their squared length, with each direction of k weighted by its splitting squared. The points that are equivalent to it, or nearly, have other axes, and over them all the share is 33%. Rashba's pattern makes up 0% of the spins' squared length, with the same weights."]}, "run_times": {"this_property": ["r²SCAN+SOC single point with band energies (4 atoms, 5×5×5 k-mesh, with a search for the band edges over many further k-points): 9 s on 4 vCPUs (AMD EPYC)."]}}